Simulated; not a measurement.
{"formula": "C6H14ClNO5", "space_group": "P2_1", "property": "relaxed structure and formation energy", "method": {"name": "r²SCAN+rVV10", "program": "dft", "known_error": "On molecular and organic crystals with hydrogen in our tests, none with a Hubbard U, it put 14 formation energies 0.1 eV per atom below their measured enthalpies, and made volumes 5% too small, on average. Its competing phases and elements may have used any of our builds. Put on one zero, their energies agreed within 0.13 meV per atom in nine of ten, but about one magnetic run in fifty ended in another state."}, "notes": ["The hull is built from a list of measured and predicted phases of these elements, in the same method. Most of those were relaxed by a learned potential and then loosely by DFT, which in a few left the potential's cell as it was.", "The formation energy leaves out zero-point energy, which matters with so much hydrogen, and in our tests those of compounds rich in N–H bonds lay 0.06 to 0.19 eV per atom below their measured enthalpies.", "The cohesive energy is relative to free atoms, and not to free molecules.", "An organic compound can lie far above the hull and still keep, since its bonds change only over high barriers.", "The groups are judged by their atoms' distances, and leave out bonds to metals.", "A label such as C1 counts that element's sites, in the structure's order.", "The formation energy is relative to graphite, H₂ molecules, O₂ molecules, N₂ molecules and Cl₂ molecules.", "Our list of phases has no other structure of this formula, so none was compared.", "In a crystal of molecules, the gap in r²SCAN+rVV10 was typically 35 to 45% narrower than by G₀W₀ in our tests."], "values": {"formation_energy_eV_per_atom": -0.569, "energy_above_hull_meV_per_atom": 180, "cohesive_energy_eV_per_atom": 4.25, "band_gap_eV": 6.17, "gap_is_direct": false, "least_direct_gap_eV": 6.2, "density_g_per_cm3": 1.6, "volume_Å3_per_atom": 8.31, "magnetic_order": "none", "covalent_groups_of_non_metals_per_formula_unit": {"C6H14NO5": 1}, "dimensions_of_bonding": 0, "is_polar": true, "nearest_neighbours_Å": {"H–O": 0.98, "H–N": 1.03, "C–H": 1.09, "C–O": 1.39, "H–Cl": 2.14}, "neighbours": {"C1": "1 H at 1.10 Å, 2 O at 1.39 and 1.41 Å and 1 C at 1.53 Å", "C2": "2 H at 1.09 Å (109° apart), 1 O at 1.43 Å and 1 C at 1.51 Å (O–C–C 113°)", "C3, C5 and C6": "1 H at 1.10 Å, 1 O at 1.42 to 1.44 Å and 2 C at 1.51 to 1.53 Å", "C4": "1 H at 1.09 Å, 1 N at 1.48 Å and 2 C at 1.52 and 1.53 Å", "H1, H2, H5, H7, H8, H11 and H12": "1 C at 1.09 to 1.10 Å", "H3, H13 and H14": "1 O at 0.98 Å, facing 1 Cl at 2.14 to 2.18 Å (O–H···Cl 165 to 172°)", "H4": "1 N at 1.05 Å, facing 1 O at 1.69 Å (N–H···O 171°)", "H6": "1 O at 0.98 Å, facing 1 O at 1.75 Å (O–H···O 167°)", "H9": "1 N at 1.03 Å, facing 1 O at 1.98 Å (N–H···O 140°)", "H10": "1 N at 1.03 Å, facing 1 Cl at 2.22 Å (N–H···Cl 149°)", "O1, O3, O4 and O5": "1 H at 0.98 Å and 1 C at 1.39 to 1.43 Å", "O2": "2 C at 1.41 and 1.44 Å (114° apart)", "N": "3 H (2 at 1.03 and 1 at 1.05 Å) and 1 C at 1.48 Å", "Cl": "4 H (2 at 2.14, 1 at 2.18 and 1 at 2.22 Å)"}, "lowest_mixture_of_other_formulas": [{"formula": "H2O", "space_group": "R-3", "share_of_atoms": 0.556, "formation_energy_eV_per_atom": -1.067, "structure_is_from": "the Materials Project"}, {"formula": "NH4Cl", "space_group": "P-43m", "share_of_atoms": 0.222, "formation_energy_eV_per_atom": -0.706, "structure_is_from": "the Materials Project"}, {"formula": "C", "share_of_atoms": 0.222}], "energy_above_that_mixture_meV_per_atom": 180}, "measured": ["Measured at 295 K: a = 7.147 Å, b = 9.214 Å, c = 7.765 Å and β = 112.88° (Harrison et al., Acta Crystallographica E, 2007; COD 2214079). The relaxed volume is 4.8% smaller. In the measured cell, the relaxed fractional coordinates put every atom but H within 0.16 Å of its measured place, and every H within 0.31 Å. A measured place of H is often rough, above all where it was found with X-rays, which hardly see H and put it too near the atom that it is bonded to.", "Measured: volume 8.72 Å³/atom (295 K, diffraction)."], "structure": {"cell": {"a": 6.947, "b": 9.087, "c": 7.634, "beta": 111.44}, "sites": [["C", "2a", 0.005, 0, 0.4309], ["C", "2a", 0.1009, 0.7715, 0.0743], ["C", "2a", 0.1527, 0.8861, 0.2281], ["C", "2a", 0.2088, 0.9857, 0.598], ["C", "2a", 0.3587, 0.8575, 0.3894], ["C", "2a", 0.3942, 0.9779, 0.5371], ["H", "2a", 0.0476, 0.2988, 0.0351], ["H", "2a", 0.1262, 0.4821, 0.5241], ["H", "2a", 0.1462, 0.6551, 0.7294], ["H", "2a", 0.1045, 0.122, 0.767], ["H", "2a", 0.1586, 0.9934, 0.1642], ["H", "2a", 0.215, 0.5787, 0.1954], ["H", "2a", 0.2206, 0.7727, 0.013], ["H", "2a", 0.2027, 0.8854, 0.6744], ["H", "2a", 0.2539, 0.208, 0.6671], ["H", "2a", 0.3606, 0.1003, 0.8503], ["H", "2a", 0.3505, 0.751, 0.454], ["H", "2a", 0.4109, 0.0828, 0.4735], ["H", "2a", 0.4291, 0.3635, 0.245], ["H", "2a", 0.4698, 0.4418, 0.7389], ["O", "2a", -0.0017, 0.1397, 0.3531], ["O", "2a", 0.0112, 0.3861, 0.6995], ["O", "2a", 0.0804, 0.6271, 0.1388], ["O", "2a", 0.4205, 0.4581, 0.3036], ["O", "2a", 0.4758, 0.3485, 0.6764], ["N", "2a", 0.2332, 0.1113, 0.7275], ["Cl", "2a", 0.4765, 0.6594, 0.8493]], "relaxed_in": "r²SCAN+rVV10", "before_relaxation": {"source": "a measured one from the Crystallography Open Database", "space_group": "P2_1", "cell": {"a": 7.147, "b": 9.214, "c": 7.765, "beta": 112.88}, "sites": [["C", "2a", 0.0118, 0, 0.4307], ["C", "2a", 0.101, 0.7647, 0.087], ["C", "2a", 0.1553, 0.8832, 0.2337], ["C", "2a", 0.2141, 0.9884, 0.5984], ["C", "2a", 0.3592, 0.8588, 0.3961], ["C", "2a", 0.3952, 0.9789, 0.5412], ["H", "2a", 0.0254, 0.2898, 0.015], ["H", "2a", 0.099, 0.4912, 0.5252], ["H", "2a", 0.1164, 0.6542, 0.7187], ["H", "2a", 0.1307, 0.1251, 0.7511], ["H", "2a", 0.1577, 0.9768, 0.1748], ["H", "2a", 0.1895, 0.5906, 0.2165], ["H", "2a", 0.2059, 0.7592, 0.0371], ["H", "2a", 0.2115, 0.9006, 0.6687], ["H", "2a", 0.2535, 0.1962, 0.6644], ["H", "2a", 0.3494, 0.1043, 0.8272], ["H", "2a", 0.3528, 0.766, 0.4553], ["H", "2a", 0.4058, 0.0713, 0.483], ["H", "2a", 0.4523, 0.3836, 0.2517], ["H", "2a", 0.481, 0.4283, 0.7212], ["O", "2a", 0.0013, 0.1361, 0.3502], ["O", "2a", 0.0036, 0.3845, 0.6954], ["O", "2a", 0.0799, 0.627, 0.1582], ["O", "2a", 0.4218, 0.4586, 0.2969], ["O", "2a", 0.4793, 0.3511, 0.6677], ["N", "2a", 0.2395, 0.1164, 0.7228], ["Cl", "2a", 0.474, 0.6579, 0.8496]]}}, "notes_on_the_results": {"notes": ["DFT reaches this structure both by itself and after a learned potential has taken the relaxation's first steps. No distortion of lower symmetry was looked for, except any that an order of spins or orbitals brings, so the crystal may be unstable against one.", "The strongest bonds, judged by their lengths, form separate C₆H₁₄O₅N groups and single Cl atoms, and the shortest contact between those is H–O at 1.69 Å. That joins two of one kind of part, and not parts of different kinds. Between atoms other than H it is O–O at 2.71 Å.", "The relaxed crystal is itself among the listed phases, and the Materials Project or the COD lists a sample in its space group.", "No moments survive from a start with parallel spins.", "The band gap is indirect, from a point near k = (0.07, 0, −0.4) to the zone-boundary point k = (0.5, 0, −0.5). The least direct gap lies at the zone-boundary point k = (0.5, 0, −0.5). Here k is in the reciprocal axes of the conventional cell."]}, "run_times": {"relaxation_and_ground_state": ["The learned potential PET-MAD, first guess at the structure, which DFT may not use (54 atoms): 66 s on 4 vCPUs (AMD EPYC).", "r²SCAN+rVV10 single point, 2 runs (54 atoms, 20 k-points, spin-polarised): 14 to 15 s each on 16 vCPUs (AMD EPYC).", "r²SCAN+rVV10 relaxation, 4 runs (54 atoms): from 15 s (16 k-points, 6 steps) to 42 s (20 k-points, 11 steps) on 16 vCPUs (AMD EPYC), summing to 1.7 min.", "r²SCAN+rVV10 single point with band energies, 3 runs (54 atoms, 24 k-points): from 19 s (bands at 29 k-points) to 29 s (bands at 72 k-points) on 16 vCPUs (AMD EPYC), summing to 68 s.", "Together these used 57 vCPU-minutes."]}}